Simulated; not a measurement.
{"formula": "TaB2", "space_group": "P6/mmm", "property": "the elastic constants, and the bulk, shear and Young's moduli, in a hybrid", "method": {"name": "small strains in a hybrid, starting from the crystal as relaxed in r²SCAN0", "program": "dft", "run_in": "r²SCAN0", "as_run": ["The DFT code strained the relaxed crystal in r²SCAN0. Its stresses are corrected for a coarse k-mesh by runs of r²SCAN. r²SCAN has next to no gap there, so that correction is rough. With unscreened exchange a metal's shear constants may be further off."], "in_general": "The crystal is strained slightly along each independent direction, in the hybrid that relaxed it and its own magnetic order. Each cell's atoms are relaxed on a coarse k-mesh, and r²SCAN's change of stress on a fine one corrects for that, except in a magnetic or correlated insulator, or where a strain nearly closes r²SCAN's gap. The moduli are Hill's means at 0 K. The DFT code relaxes the crystal and each strained cell's atoms, and gives the stresses. Our own scripts combine them and fit the constants."}, "caution": "Some of these results are doubtful; see the notes after them.", "structure": {"cell": {"a": 3.089, "c": 3.268}, "sites": [["Ta", "1a", 0, 0, 0], ["B", "2d", "1/3", "2/3", 0.5]], "relaxed_in": "r²SCAN0", "starting_structure": "a measured one from the Crystallography Open Database"}, "values": {"bulk_modulus_in_GPa": 336, "shear_modulus_in_GPa": 228, "Young's_modulus_in_GPa": 558}, "notes_on_the_results": {"notes": ["The DFT code strained the relaxed crystal in r²SCAN0. Its stresses are corrected for a coarse k-mesh by runs of r²SCAN. r²SCAN has next to no gap there, so that correction is rough. With unscreened exchange a metal's shear constants may be further off.", "Elastic constants in GPa (atoms relaxed under strains of about 2%, x along a and y in the plane of a and b): C₁₁ = 676, C₁₂ = 138, C₁₃ = 222, C₃₃ = 511, C₄₄ = 234.", "A polycrystal, by Hill's mean: bulk modulus 336 GPa, shear modulus 228 GPa, Young's modulus 558 GPa, Poisson's ratio 0.22.", "With 1,331 k-points on the coarse mesh in place of 1,000, the bulk and shear moduli are 336 and 228 GPa, and single strains' stiffnesses move by up to 10%.", "Held at the hybrid's lattice and not its own, and with its atoms relaxed, r²SCAN gives a bulk modulus of 334 GPa and a shear modulus of 218 GPa."], "on_the_method": {"caveats": ["With 1,331 k-points on the coarse mesh in place of 1,000, the bulk and shear moduli are 336 and 228 GPa, and single strains' stiffnesses move by up to 10%."]}}, "run_times": {"this_calculation": ["r²SCAN relaxation in a fixed cell for the elastic constants, 5 runs (3 atoms, 13,248 k-points): from 2 s (1 step) to 24 s (3 steps) on 16 vCPUs, summing to 52 s.", "r²SCAN0 relaxation in a fixed cell for the elastic constants, 4 runs (3 atoms, 10×10×10 k-mesh): from 17 s (1 step) to 2.2 min (3 steps) on 16 vCPUs (AMD EPYC), summing to 3.8 min.", "r²SCAN single point for the elastic constants, 10 runs (3 atoms): from 1 s (10×10×10 k-mesh) to 4 s (13,248 k-points) on 4 vCPUs, summing to 20 s.", "r²SCAN single point for the elastic constants, 2 runs (3 atoms, 13,248 k-points): 4 to 6 s each on 16 vCPUs (AMD EPYC).", "r²SCAN0 single point for the elastic constants, 4 runs (3 atoms, 11×11×11 k-mesh): 22 to 56 s each on 16 vCPUs, summing to 2.4 min.", "Together these used 1.9 vCPU-hours."]}}